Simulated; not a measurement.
{"formula": "V8MoCr2", "space_group": "C2/m", "property": "magnetocrystalline anisotropy and orbital moments", "method": {"name": "r²SCAN with spin–orbit coupling, in the projected form, by second variation, summed by tetrahedra, without the spins' canting", "program": "dft", "known_error": "On 20 ferromagnetic metals in our tests, given their measured structures and orders, it had the measured easy direction for 16 and the anisotropy constant within a factor of two for 10, but another order can reverse its sign. r²SCAN has no unique form for spins that can tilt. On 60 random magnets with small cells, in the DFT code but with smearing, older PAW data and coarser k-meshes, the spin–orbit part in its multicollinear form, which we trust less, differed from the projected form's by a median of 21%, and had the other sign for 6."}, "notes": ["In the calculated order, spins are opposed in all of the Cr–V3 pairs at 2.50 Å and in all of the Cr–V1 pairs at 2.51 Å. An element's sites are numbered as they come in the structure. The real crystal's pattern can be another.", "The anisotropy is for 0 K, and includes the dipolar energy. We haven't tested the orbital moments against measurements.", "The remaining notes are on the crystal's structure and ground state.", "r²SCAN puts the magnetic metals Cr, Fe and Co too low in energy beside many of their compounds, so one that has been made can seem unstable, most of all where that element is among its competing phases.", "r²SCAN can give a metal moments that are too large, or that the real one lacks, and can choose the wrong order."], "structure": {"cell": {"a": 15.05, "b": 2.981, "c": 6.762, "beta": 106.69}, "sites": [["V", "4i", 0.0934, 0, 0.4644], ["V", "4i", 0.1851, 0, 0.9042], ["V", "4i", 0.3604, 0, 0.8133], ["V", "4i", 0.454, 0, 0.2721], ["Mo", "2a", 0, 0, 0], ["Cr", "4i", 0.2713, 0, 0.3678]], "relaxed_in": "r²SCAN", "starting_structure": "a calculated one from the Alexandria database"}, "values": {"anisotropy_constant_MJ_per_m3": 0.032, "anisotropy_energy_meV_per_magnetic_atom": 0.0048, "easy_axis": "b", "hard_axis": "[−0.38 0 1]", "direction_is_clear_of_the_k_point_error": false, "orbital_moments_μB": {"spins along b": {"V1": -0.012, "V2": -0.004, "V3": -0.011, "Cr": -0.01}, "spins along [0.49 0 1]": {"V1": -0.013, "V2": -0.002, "V3": -0.009, "Cr": -0.011}}}, "ground_state": {"method": "r²SCAN", "program": "dft", "energy_above_hull_meV_per_atom": 37, "magnetic_order": "antiferromagnetic"}, "notes_on_the_results": {"notes": ["Spin–orbit coupling is added to the collinear state by second variation. In r²SCAN the spin moments within atomic spheres are V1 ±0.66, V2 ±0.24, V3 ±0.53, Cr ±1.38 μB. The magnetic atoms are taken to be those of V1, V3 and Cr.", "The easiest direction comes out as b. Spins along [0.49 0 1] cost 0.0048 meV per magnetic atom more, and along [−0.38 0 1], the hardest, 0.0096. The barrier between the first two is K = 0.032 MJ/m³, to within about 0.045 from the k-points and how they are summed. K is too near its error, so which direction is easier isn't settled.", "In meV per magnetic atom, the energy along [0.49 0 1] less that along b is made of +0.0023 from spin–orbit coupling in second variation with smearing, +0.0000 from removing the smearing and +0.0026 from the dipolar fields between the atoms (without a sample's shape). Half the change in each element's spin–orbit energy is V +0.0010, Mo −0.0028, Cr +0.0041. That splits what two elements cause together equally between them, and would add up to the first part if second order were exact.", "Orbital moments are means over a site's atoms, projected on orthogonalised (Löwdin) atomic orbitals, in second variation, and positive where parallel to the atom's spin.", "The dipolar part is summed over the spin density of the run without spin–orbit coupling. It leaves out each atom's field on itself, taking an atom to be all the points that lie nearest to it.", "In its projected form, r²SCAN sees the spin density only along the direction that is being tested, so a tilt of the spins away from that direction has no exchange field. Symmetry lets the spins cant when they lie along some of these directions. The projected form leaves out the energy of that canting, which can exceed the whole anisotropy, and reverse its sign.", "The finest k-mesh has 3,240 points. The directions' energies are summed on it by tetrahedra, which have no smearing but converge more slowly with the k-mesh. The density, the spin and orbital moments and the elements' shares have a Gaussian smearing of 0.1 eV. The PAW data and the cutoff, of 528 eV, are the defaults of the DFT code."]}, "run_times": {"this_property": ["r²SCAN single point (11 atoms, 405 k-points, spin-polarised): 2.1 min on 8 vCPUs (Intel Xeon).", "NumPy and SciPy, dipolar sum over the spin density: 5 s on 8 vCPUs (Intel Xeon).", "r²SCAN single point with force-theorem magnetic anisotropy, continued from the converged state (11 atoms, 405 k-points, 3,240-point k-mesh for the non-self-consistent bands, spin-polarised): 20 min on 8 vCPUs (Intel Xeon).", "Together these used 3.0 vCPU-hours."]}}